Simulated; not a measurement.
{"step": "Ti(CH3)Cl2* + AlH3Cl* → TiH(CH3)Cl2* + AlH2Cl*", "face": "Al₃Ti(110)", "about": "Part of a network of reactions for the thermal atomic layer deposition of Al3Ti on itself. The slab was cut from the crystal at rev-vdW-DF2's lattice (a = 3.833, c = 8.610 Å), and is 8.1 Å thick, with its lowest 57% of atoms held and Al outermost. In rev-vdW-DF2 it had the lowest surface energy of 23 endings of 9 low-index faces that aren't polar, each in its smallest cell, at chemical potentials midway between those of the film's equilibria with its two neighbouring solids. In rev-vdW-DF2's tests of this slab with Cl, CO and an adatom, a finer k-mesh than the energies' moved an energy of adsorption by up to 0.03 eV (1.9%), a wider cell (where the site was the same) by 0.007 eV (0.5%), and more held layers by 0.07 eV (4.5%), where the percentages are of those energies' mean size.", "method": "Plane-wave PAW DFT in our DFT code. rev-vdW-DF2 made the structures and vibrations, from starts that learned potentials proposed, and r²SCAN+rVV10, optB88-vdW and RPBE are single points on those structures. optB88-vdW is close kin to rev-vdW-DF2, so their agreement shows little, and RPBE has no dispersion, so it binds large fragments too weakly. A star marks what is adsorbed. Each fragment is alone in its cell on a clean face, where a film that grows is crowded and rough. Energies are electronic, with no zero-point energy unless they say so. The slab is Al66Ti18, with its lowest 48 atoms held, in a cell of 1.40 nm² by 25 Å, with a dipole correction. Its k-mesh is 2×2 shifted for structures and 3×3 shifted for energies, which are extrapolated from a Gaussian smearing of 0.2 eV. Each energy had a search for lower electronic states. rev-vdW-DF2's also tested for a magnet, and the other methods have spin only where it found one. Wavenumbers are with the slab held still, so by the reduced mass the stretch of a bond to one of its atoms is too low, by up to about half where that atom is much the lighter. Reactants and products are each at their lowest found, and apart, from runs that aren't among those timed here. Atoms count as bonded within 1.22 times the sum of their covalent radii plus 0.1 Å, and hollows of different stacking aren't told apart.", "search": "The learned potential PET-MAD began 18 scans and 40 guesses with the bonds half made, and refined the lowest, which it also tried at 24 other places. Another learned potential climbed from 32 copies of the lowest tops. DFT tried 2 of the lowest paths, and a lower one may exist. Moves between sites and conformers are taken to be faster than the step. One calculator jumped between all these structures, which is the likely cause of any warning on its trajectory's energy.", "known_errors": ["Against 15 barriers of small molecules on Ru, Rh, Ir and NiAl, derived from measurements (three are those of functionals that match molecular beams, one of them RPBE), the mean absolute error was 0.41 eV (46% of the mean size) in rev-vdW-DF2, 0.50 (55%) in r²SCAN+rVV10, 0.35 (39%) in optB88-vdW and 0.16 (18%) in RPBE. On average rev-vdW-DF2 put the 7 from the gas 0.56 eV (77%) too low, the 5 splittings on the surface 0.29 eV (31%) too low and the 3 recombinations 0.28 eV (22%) too high. In rev-vdW-DF2, 29 differences between them of over 0.2 eV (0.87 on average) were 58% off, and 86% had the right sign. So rev-vdW-DF2 missed our pass mark (0.2 eV and 25%, with differences under 50% off and 85% right in sign). RPBE met it. Trends between faces are barely tested. No measured case had a halogen, a precursor or a large ligand, or was on Mo or a silicide.", "In all 26 whole reactions that were checked against tabulated enthalpies (of metal halides, carbonyls and RuO₄), all four methods put the way from the gaseous precursor to the film too far uphill, by a mean 1.6 to 1.9 eV a molecule (47% to 57% of the mean size). Their spread doesn't show this error, and how it's shared among the steps is unknown.", "A random 162 steps were searched again on PET-MAD alone, about three times as hard and from another seed. In rev-vdW-DF2 its top was over 0.1 eV lower (about 14% of a typical barrier) in 24, and that much higher in 11. Only 10 of the lower ones were converged saddles that lead to the products, and those were at most 0.5 eV lower.", "As a test of the program alone, VASP made r²SCAN+rVV10 single points on the same structures for 1099 steps of smaller fragments without spin. Its barriers differed from our DFT code's by a mean 0.004 eV (0.6% of their mean size), and by at most 0.03."], "outcome": "The top is a saddle that was converged on DFT's forces, with a negative curvature along its mode. DFT relaxations from its two sides gave the structures before and after it. Those could stop at 0.05 eV/Å, so either may be a shelf and no true minimum.", "top_above_the_reactants_eV": {"rev-vdW-DF2": 0.28, "r²SCAN+rVV10": 0.46, "optB88-vdW": 0.27, "RPBE": 0.33, "range": "0.19 eV, 57% of their mean size (0.19 eV without RPBE)"}, "reaction_energy_eV": {"rev-vdW-DF2": -0.51, "r²SCAN+rVV10": -0.41, "optB88-vdW": -0.53, "RPBE": -0.53, "range": "0.12 eV, 24% of their mean size (0.12 eV without RPBE)", "signs": "agree"}, "rates": {"about": "By transition-state theory, at kT/h over the highest in free energy of the top and the two sides, with no tunnelling, diffusion or count of equivalent paths. Where two fragments meet, a constant is per site, and is to be multiplied by both coverages. The adsorbate's atoms vibrate harmonically on a rigid slab, with imaginary modes and those under 50 cm⁻¹ raised to that, which understates the entropy of what is loosely bound.", "°C": [200, 300, 400], "forward": {"rev-vdW-DF2_zero_point_change_to_the_top_eV": -0.05, "rev-vdW-DF2_prefactor_over_the_top_at_300_°C_per_s": "4.3e+12", "log10_rate_constant_per_s": {"rev-vdW-DF2": [10.1, 10.6, 10.9], "r²SCAN+rVV10": [8.2, 9.0, 9.6], "optB88-vdW": [10.2, 10.6, 11.0], "RPBE": [9.6, 10.2, 10.6], "range": [2.0, 1.6, 1.4], "range_without_RPBE": [2.0, 1.6, 1.4]}}, "backward": {"rev-vdW-DF2_zero_point_change_to_the_top_eV": -0.09, "rev-vdW-DF2_prefactor_over_the_top_at_300_°C_per_s": "1.1e+13", "log10_rate_constant_per_s": {"rev-vdW-DF2": [5.5, 6.9, 7.9], "r²SCAN+rVV10": [4.7, 6.2, 7.3], "optB88-vdW": [5.3, 6.7, 7.8], "RPBE": [4.8, 6.3, 7.4], "range": [0.8, 0.7, 0.6], "range_without_RPBE": [0.8, 0.7, 0.6]}}}, "in_rev-vdW-DF2": {"apart": {"Ti(CH3)Cl2*": "Ti to 4 Al and 1 Ti; C to 1 Al; Cl to 1 Al (×2)", "AlH3Cl*": "Al to 2 Al and 1 Ti; H to 1 Al (×2); H to 1 Al and 1 Ti", "AlH2Cl*": "Al to 2 Al and 1 Ti; H to 1 Al (×2)", "TiH(CH3)Cl2*": "Ti to 4 Al and 1 Ti; C to 1 Al; Cl to 1 Al (×2); H to 1 Al"}, "along_the_path": {"before": {"eV_against_the_top_on_the_structures_mesh": -0.02, "parting_Al8–H11_Å": 1.91, "forming_Ti1–H11_Å": 3.46, "bonded": "Ti to 4 Al and 1 Ti; C to 1 Al; Cl to 1 Al (×3); Al to 4 Al and 1 Ti; H to 1 Al (×3)"}, "top": {"eV_against_the_top_on_the_structures_mesh": 0.0, "parting_Al8–H11_Å": 2.24, "forming_Ti1–H11_Å": 3.14, "bonded": "Ti to 4 Al and 1 Ti; C to 1 Al; Cl to 1 Al (×3); Al to 4 Al and 1 Ti; H to 1 Al (×3)"}, "after": {"eV_against_the_top_on_the_structures_mesh": -0.67, "parting_Al8–H11_Å": 3.6, "forming_Ti1–H11_Å": 1.88, "bonded": "Ti to 4 Al and 1 Ti; C to 1 Al; Cl to 1 Al (×2); Al to 2 Al and 1 Ti; H to 1 Al (×3)"}}, "at_the_top": {"bonds_to_the_slab_Å": {"Ti1–Ti(s)": [2.67], "Ti1–Al(s)": [2.73, 2.93, 2.95, 3.07], "C2–Al(s)": [2.16], "Cl6–Al(s)": [2.59], "Cl7–Al(s)": [2.42], "Al8–Ti(s)": [2.69], "Al8–Al(s)": [2.69, 2.71, 2.84, 2.88], "Cl9–Al(s)": [2.53], "H10–Al(s)": [1.92], "H11–Al(s)": [1.68], "H12–Al(s)": [1.74]}, "own_bonds_Å": {"Ti1–C2": 2.3, "Ti1–Cl6": 2.33, "Ti1–Cl7": 2.38, "Al8–Cl9": 2.3, "Al8–H10": 1.73, "Al8–H12": 1.84}, "bader_charge_e": -2.83, "bader_charges_e": {"Ti1": 1.16, "C2": -0.73, "Cl6": -0.71, "Cl7": -0.75, "Al8": 1.35, "Cl9": -0.85}, "work_function_eV": {"clean": 4.3, "with_it": 4.49}, "d_band_centre_of_the_bonded_atoms_when_clean_eV": 1.23, "largest_move_of_a_slab_atom_Å": 0.16, "wavenumbers_cm-1": "306i 56 76 84 86 90 117 135 157 161 170 176 235 239 248 273 296 353 359 393 542 565 624 633 660 741 1006 1205 1294 1333 1351 1385 1500 2835 2939 3001", "structure_Å": "Ti1 0.00 0.00 1.43; C2 -1.41 -1.63 2.25; H3 -0.74 -1.26 3.06; H4 -1.43 -2.72 2.43; H5 -2.41 -1.23 2.44; Cl6 1.87 -1.02 2.38; Cl7 -1.38 1.69 2.39; Al8 2.83 4.48 1.29; Cl9 4.16 3.03 2.48; H10 1.60 5.58 1.81; H11 1.43 2.78 1.67; H12 3.98 5.87 1.72; Ti(s) 0.11 0.10 -1.23; Al(s) -1.26 -2.06 0.14; Al(s) 1.48 2.31 0.06; Al(s) 1.54 -2.06 0.03; Al(s) -1.29 2.26 0.04; Ti(s) 2.84 4.37 -1.39; Al(s) 4.22 6.49 0.12; Al(s) 1.41 6.43 0.10; Al(s) 4.22 2.28 0.06"}}, "doubts": ["Some of these results are doubtful; see the notes after them."], "notes_on_the_results": {"doubts": ["Ti(CH3)Cl2* has a moment in r²SCAN+rVV10 that differs from rev-vdW-DF2's by over 2 μB, so that energy may include the slab's own magnetism."]}, "run_times": ["a search for a fragment's poses with the learned potential PET-MAD (91 atoms): 384 s on 16 vCPUs (AMD EPYC).", "a search for a step's saddles with the learned potential PET-MAD (96 atoms): 1,761 s on 16 vCPUs (Intel Xeon).", "rev-vdW-DF2 search for a saddle and its ends in our DFT code, with the learned potential PET-MAD choosing the steps, 2 runs (96 atoms): 942 to 2,234 s each on 16 vCPUs (Intel Xeon).", "rev-vdW-DF2 relaxation of a slab in our DFT code (84 atoms): 22 s on 16 vCPUs (AMD EPYC).", "rev-vdW-DF2 single point on a slab in our DFT code, with a search for lower electronic states, 3 runs (84 to 96 atoms): 16 to 296 s each on 16 vCPUs (AMD EPYC, Intel Xeon).", "r²SCAN+rVV10 single point on a slab in our DFT code, with a search for lower electronic states, 2 runs (84 to 96 atoms): 87 to 113 s each on 16 vCPUs (AMD EPYC).", "optB88-vdW single point on a slab in our DFT code, with a search for lower electronic states, 2 runs (84 to 96 atoms): 23 to 100 s each on 16 vCPUs (AMD EPYC).", "RPBE single point on a slab in our DFT code, with a search for lower electronic states, 2 runs (84 to 96 atoms): 21 to 47 s each on 16 vCPUs (AMD EPYC, Intel Xeon).", "searches for saddles and their ends with a learned potential, and not DFT (96 atoms): 31 s on one shared H100.", "rev-vdW-DF2 force constants of an adsorbate by finite differences in our DFT code, 2 runs (96 atoms): 345 to 750 s each on 16 vCPUs (AMD EPYC, Intel Xeon)."]}